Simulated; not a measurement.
{"formula": "CuAu2PS4", "space_group": "P1", "property": "relaxed structure and formation energy", "method": {"name": "r²SCAN", "program": "dft", "known_error": "On compounds other than oxides and halides in our tests, it missed measured formation enthalpies by 0.06 eV per atom and volumes by 1.6% on average. Its competing phases and elements may have used one too. Put on one zero, their energies agreed within 0.13 meV per atom in nine of ten, but about one magnetic run in fifty ended in another state."}, "notes": ["The values with spin–orbit coupling rest on a further run, with no atom moved. All the others leave it out.", "The hull is built from a list of measured and predicted phases of these elements, in the same method. Most of those were relaxed by a learned potential and then loosely by DFT, which in a few left the potential's cell as it was.", "In our tests the cohesive energies of 22 transition metals missed by 0.4 eV per atom on average, and a compound carries its elements' errors in proportion.", "A label such as Au1 counts that element's sites, in the structure's order.", "The formation energy is relative to fcc Cu, fcc Au, black P (measured enthalpies usually start from red P or else from white P, which lies higher) and orthorhombic S₈.", "Our list of phases has no other structure of this formula, so none was compared.", "r²SCAN puts Cu's and Ag's filled d levels too high, so such a compound's gap is typically 0.6 to 1.1 eV too narrow, and can close.", "With spin–orbit coupling a gap in r²SCAN is usually too narrow, so it needn't be nearer the real one than the gap without."], "values": {"formation_energy_eV_per_atom": -0.183, "energy_above_hull_meV_per_atom": 57, "cohesive_energy_eV_per_atom": 3.43, "band_gap_eV": 1.3, "gap_is_direct": false, "least_direct_gap_eV": 1.59, "density_g_per_cm3": 6.26, "volume_Å3_per_atom": 20.45, "magnetic_order": "none", "formation_energy_with_spin_orbit_eV_per_atom": -0.173, "band_gap_with_spin_orbit_eV": 1.18, "least_direct_gap_with_spin_orbit_eV": 1.5, "dimensions_of_bonding": 3, "is_polar": true, "nearest_neighbours_Å": {"P–S": 2.07, "Cu–S": 2.27, "Au–S": 2.3}, "neighbours": {"Cu": "4 S at 2.27 to 2.38 Å and 1 Au at 2.85 Å [CuS₄ tetrahedron, angles 99 to 118°]", "Au1": "3 S (1 at 2.30, 1 at 2.36 and 1 at 2.96 Å, the nearest two 146° apart) and 1 Au at 3.02 Å [AuS₃, flat, with angles of 92, 121 and 146°; 2 more S at 3.38 to 3.42 Å]", "Au2": "3 S (1 at 2.33, 1 at 2.35 and 1 at 3.13 Å, the nearest two 164° apart), 1 Cu at 2.85 Å and 1 Au at 3.02 Å [AuS₃, flat, with angles of 72, 93 and 164°; 2 more S at 3.57 to 3.60 Å]", "P": "4 S (1 at 2.07, 1 at 2.08 and 2 at 2.11 Å)", "S1 and S3": "1 P at 2.07 to 2.11 Å, 2 Au (1 at 2.30 to 2.35 and 1 at 2.96 to 3.13 Å) and 1 Cu at 2.36 to 2.38 Å", "S2 and S4": "1 P at 2.08 to 2.11 Å, 1 Cu at 2.27 to 2.31 Å and 1 Au at 2.33 to 2.36 Å"}, "shortest_distances_of_other_pairs_Å": {"Au–P": 3.21}, "lowest_mixture_of_other_formulas": [{"formula": "AuPS4", "space_group": "P-1", "share_of_atoms": 0.375, "formation_energy_eV_per_atom": -0.216, "structure_is_from": "the Materials Project"}, {"formula": "Cu3PS4", "space_group": "Pmn2_1", "share_of_atoms": 0.333, "formation_energy_eV_per_atom": -0.372, "structure_is_from": "the Materials Project"}, {"formula": "Au2S", "space_group": "Pn-3m", "share_of_atoms": 0.25, "formation_energy_eV_per_atom": -0.112, "structure_is_from": "the Materials Project"}, {"formula": "AuP", "space_group": "Imma", "share_of_atoms": 0.042, "formation_energy_eV_per_atom": -0.157, "structure_is_from": "Alexandria"}], "energy_above_that_mixture_meV_per_atom": 57}, "structure": {"cell": {"a": 5.914, "b": 5.968, "c": 6.129, "alpha": 118.1, "beta": 116.71, "gamma": 90.58}, "sites": [["Cu", "1a", 0, 0, 0], ["Au", "1a", 0.4802, 0.6387, 0.9466], ["Au", "1a", 0.4966, 0.7229, 0.4809], ["P", "1a", 0.7648, 0.2374, 0.4895], ["S", "1a", 0.0365, 0.5904, 0.6863], ["S", "1a", 0.4127, 0.2654, 0.2027], ["S", "1a", 0.697, 0.1824, 0.7728], ["S", "1a", 0.9074, 0.936, 0.291]], "relaxed_in": "r²SCAN", "before_relaxation": {"source": "a calculated one from the Alexandria database", "space_group": "P1", "cell": {"a": 5.992, "b": 6.033, "c": 6.224, "alpha": 117.99, "beta": 116.36, "gamma": 91.21}, "sites": [["Cu", "1a", 0, 0, 0], ["Au", "1a", 0.4763, 0.6411, 0.9477], ["Au", "1a", 0.5032, 0.7185, 0.4825], ["P", "1a", 0.7645, 0.2348, 0.4888], ["S", "1a", 0.035, 0.5894, 0.6856], ["S", "1a", 0.4169, 0.2619, 0.2046], ["S", "1a", 0.7, 0.1783, 0.7706], ["S", "1a", 0.9032, 0.9358, 0.2869]]}}, "notes_on_the_results": {"notes": ["DFT reaches this structure both by itself and after a learned potential has taken the relaxation's first steps. No distortion of lower symmetry was looked for, except any that an order of spins or orbitals brings, so the crystal may be unstable against one.", "Through its 4 S, Cu shares an edge with 1 Au, and corners with 4 Au and 4 P. Through its 3 S, Au1 shares corners with 3 Cu, 2 Au (Au–S–Au 132 to 161°) and 3 P. Through its 3 S, Au2 shares edges with 1 Cu and 1 P, and corners with 1 Cu, 2 Au (Au–S–Au 132 to 161°) and 1 P. Through its 4 S, P shares an edge with 1 Au, and corners with 4 Cu and 4 Au.", "No moments survive from a start with parallel spins.", "The band gap is indirect, from the zone-boundary point k = (0.5, −0.5, 0) to Γ. The least direct gap lies at the zone-boundary point k = (0.5, −0.5, 0). Here k is in the reciprocal axes of the conventional cell."]}, "run_times": {"relaxation_and_ground_state": ["The learned potential PET-MAD, first guess at the structure, which DFT may not use (8 atoms): 16 s on 4 vCPUs (AMD EPYC).", "r²SCAN single point, 3 runs (8 atoms): from 9 s (48 k-points) to 22 s (4×4×4 k-mesh, spin-polarised) on 4 vCPUs (AMD EPYC), summing to 52 s.", "r²SCAN single point (8 atoms, 252 k-points): 14 s on 16 vCPUs (AMD EPYC).", "r²SCAN relaxation (8 atoms, 4×4×4 k-mesh, 9 steps): 15 s on 16 vCPUs (AMD EPYC).", "r²SCAN relaxation (8 atoms, 48 k-points, 6 steps): 19 s on 4 vCPUs (AMD EPYC).", "r²SCAN single point with band energies (8 atoms, 4×4×4 k-mesh, bands at 229 k-points): 20 s on 16 vCPUs (AMD EPYC).", "r²SCAN single point with band energies (8 atoms, 4×4×4 k-mesh, bands at 30 k-points): 15 s on 4 vCPUs (AMD EPYC).", "r²SCAN+SOC single point with band energies, 2 runs (8 atoms, 48 k-points): 15 s (bands at 13 k-points) and 16 s (with a search for the band edges over many further k-points) on 16 vCPUs (AMD EPYC).", "Together these used 28 vCPU-minutes."]}}